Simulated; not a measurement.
{"formula": "CuMnFeTe3", "space_group": "P2_1/m", "property": "Bader charges", "method": {"name": "r²SCAN+rVV10, with Bader's analysis of the density", "program": "our DFT code", "known_error": "In our tests on over 100 crystals, our DFT code's and VASP's mean charges of an element differed by 0.01 e in the median, and by about 0.3 e at most, in perchlorates, where our DFT code's match a calculation with all the electrons."}, "notes": ["Sites are numbered by element in the order of the structure's list, and are given only where an element's atoms differ by 0.05 e or more.", "A Bader charge is not an oxidation state: in a salt it's usually smaller, and in an alloy it also counts how the atoms share the space.", "Our own script averages the atoms' charges, and gives any maximum of the density on a bond between two like atoms of a non-metal or metalloid to those atoms.", "Electrons between the atoms, as in an electride, count as an atom's unless the density has a maximum there.", "The values leave out spin–orbit coupling.", "The remaining notes are on the crystal's structure and ground state.", "r²SCAN+rVV10 can give a metal moments that are too large, or that the real one lacks, and can choose the wrong order."], "values": {"mean_charges_e": {"Cu": 0.16, "Mn": 0.84, "Fe": 0.38, "Te": -0.46}, "charges_of_unlike_sites_e": {"Te1": -0.35, "Te2": -0.53, "Te3": -0.5}, "mean_basin_volumes_Å3": {"Cu": 14.0, "Mn": 12.6, "Fe": 13.0, "Te": 35.0}}, "structure": {"cell": {"a": 7.708, "b": 3.731, "c": 10.372, "beta": 104.27}, "sites": [["Cu", "2e", 0.0866, 0.25, 0.0804], ["Mn", "2e", 0.7334, 0.25, 0.7058], ["Fe", "2e", 0.5388, 0.25, 0.4301], ["Te", "2e", 0.0837, 0.25, 0.8293], ["Te", "2e", 0.2177, 0.25, 0.4914], ["Te", "2e", 0.4347, 0.25, 0.1728]], "relaxed_in": "r²SCAN+rVV10", "starting_structure": "a calculated one from the Open Quantum Materials Database"}, "ground_state": {"method": "r²SCAN+rVV10", "program": "our DFT code", "energy_above_hull_meV_per_atom": 45, "magnetic_order": "ferrimagnetic"}, "run_times": {"this_property": ["Our DFT code, r²SCAN+rVV10 single point with Bader charges (12 atoms, 336 k-points, spin-polarised): 1.7 min on 16 vCPUs (AMD EPYC)."]}}